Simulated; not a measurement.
{"material": "amorphous SiO₂/largely crystalline HfO₂ with an oxide layer of 75% C and 25% Dy", "family": "dipole layers between amorphous silica and largely crystalline hafnia", "design": {"dopant": "Dy", "codopant": "C", "share": 75}, "added_cations_1e14_per_cm2": {"C": 5.44, "Dy": 1.81}, "method": "Learned potentials made this structure. NEP89 quenched the two films, and PET-MAD relaxed them, and then, with every mass set to 25 u, melted the middle of the stack at 5000 K, held it at 3200 K for 4.5 ps, cooled it to 1400 K in 9 ps and then to 100 K, and relaxed it. r²SCAN in our DFT code at 500 eV (PAW, Γ point, dipole correction) then relaxed it for up to 12 steps, towards 0.12 eV/Å. Atoms tagged 0 stayed where the potentials put them, and those tagged 2 moved as one body. The undoped stacks' and crystalline oxides' values were calculated beforehand in our DFT code, with the same PAW files. A threshold shift is the vacuum step of a blank, which is the same stack with a layer of HfO₂, less this stack's. The learned potential is poor for open 4f shells, so it melted Y in place of Dy, and only the DFT relaxation tells the two apart. There Dy is trivalent, with its 4f electrons held in the core, so their levels are left out of the gap. In trials with C alone, no chain of bonds joined the silica to the hafnia in 12 of 16 cells. The shift of such a cell is that of two separate faces with the oxide between them, and not of a bonded gate stack. About half of the carbon was free CO₂.", "check_against_measurements": "This method missed its check: for six elements, differences between mean shifts were 0.32 V off, where 0.25 was allowed and predicting no change gives 0.44. That supports a large change's direction, and not its size. The other quantities are unchecked. No measured shift was compared for C. Measured with Dy alone, in other stacks: about −0.25 V from a 1 nm cap, of which an unknown share reached the interface (Van Elshocht et al., Journal of Vacuum Science and Technology B 27, 209, 2009).", "limits": "There is no silicon channel, gate metal or fixed charge, and the layer was put at the interface by hand. The potentials have no explicit long-range electrostatics. PET-MAD's energies favour large dipoles more than r²SCAN's do, so it probably exaggerates differences between layers. The slab's free faces can set its gap. The melt's height is fixed by an assumed volume for each oxide, which the added thickness mostly repeats.", "note": "This is one small glass. Its step scatters from glass to glass by 0.6 to 1.2 V, depending on the layer, so only the mean of many is a prediction. A state's shares are as our DFT code divides it among the atoms, and another division would give other shares.", "caution": "Some of these results are doubtful; see the notes after them.", "zero_of_the_shifts": "The blank only adds HfO₂ to HfO₂, which should shift nothing, yet its vacuum step lies 0.26 ± 0.05 V from that of the stack with no layer, for an unknown cause. So the zero of these shifts is unsure by about that much, and those from the blank were mostly more negative than the measured ones.", "r2SCAN": {"vacuum_step_hafnia_less_silica_eV": 0.754, "slab_gap_eV": 2.57, "highest_filled_state_shares": {"Si": 0.0, "O": 0.92, "Hf": 0.07, "Dy": 0.0, "C": 0.0}, "lowest_empty_state_shares": {"Si": 0.29, "O": 0.68, "Hf": 0.0, "Dy": 0.02, "C": 0.01}, "threshold_shift_V": -2.671, "largest_force_left_eV_per_angstrom": 0.533, "dopants": {"C": {"effective_coordination_number": 2.44, "oxygen_bond_angstrom": 1.223, "share_of_its_oxygens_on_Si": 0.0, "share_of_its_oxygens_on_Hf": 0.47}, "Dy": {"effective_coordination_number": 5.32, "oxygen_bond_angstrom": 2.28, "share_of_its_oxygens_on_Si": 0.0, "share_of_its_oxygens_on_Hf": 0.85}}, "Si_O_Si_bridges": 48, "oxygens_on_one_Si": 0, "O_O_bonds": 0}, "structure_from_the_learned_potentials": {"cell_angstrom": [10.5, 10.5, 30.0], "elements": "Si Si O O Si O Si O O O O O Si O O O Si O O O O Si O O Si O O O O O Si O O O O O O Si O O Si O O O Si O O O O O O Si O Si O O O Si O Si Si O Si Si Si Si Si O Si O Si O O O O Hf O Hf O O Hf O O Hf Hf Hf O Hf Hf O Hf O O O O O O O O Hf Hf O O O Hf Hf O Hf O O O O O Hf O O Hf Hf O O O Hf O O O O O Hf O O O Hf Hf O O O O Hf Hf Hf O O O O O Dy C C Dy C O O O C O O O O O C C O O O O O O", "tags": "11101100101010010100111100111001100011101110011100100000011110100000011022212222111112112111122221212221221222112112221111211121112221221121212111111111111111111111111", "positions_angstrom": [[9.699, 7.335, 11.641], [9.845, 4.386, 11.328], [9.503, 7.518, 10.036], [8.092, 8.083, 7.72], [0.19, 2.762, 9.028], [8.297, 7.672, 12.428], [3.524, 4.917, 7.746], [3.116, 3.634, 6.801], [1.787, 9.585, 10.207], [4.098, 6.416, 5.254], [4.133, 3.338, 11.36], [0.769, 2.7, 5.825], [1.464, 9.417, 11.794], [2.774, 8.664, 6.224], [2.64, 6.227, 7.387], [7.664, 1.386, 9.664], [5.498, 5.743, 5.886], [0.197, 4.099, 9.974], [1.29, 6.825, 5.298], [4.812, 10.078, 5.818], [4.198, 8.562, 10.234], [4.3, 4.796, 10.604], [10.263, 5.824, 11.971], [3.701, 0.683, 10.744], [6.309, 0.128, 6.012], [5.06, 5.32, 7.392], [5.501, 8.05, 12.453], [3.936, 6.164, 11.449], [3.335, 4.685, 9.321], [6.863, 2.955, 7.455], [2.055, 2.389, 6.781], [5.201, 2.094, 9.241], [2.813, 8.63, 12.396], [10.346, 6.828, 7.639], [1.585, 2.335, 8.339], [8.13, 5.674, 8.733], [0.856, 0.424, 12.271], [7.374, 0.702, 11.118], [6.05, 1.465, 11.67], [6.619, 6.899, 5.83], [10.215, 1.443, 11.668], [10.357, 1.555, 10.068], [6.834, 6.975, 10.507], [3.594, 10.123, 8.253], [2.75, 7.057, 5.993], [8.252, 4.571, 11.035], [5.843, 4.72, 10.091], [7.123, 9.607, 11.041], [6.418, 1.572, 5.253], [9.166, 7.465, 5.398], [8.702, 0.932, 12.07], [3.431, 10.082, 6.646], [10.021, 4.987, 5.888], [7.791, 7.989, 6.113], [2.642, 0.963, 6.283], [6.151, 4.342, 5.279], [6.517, 0.387, 7.597], [4.069, 7.806, 11.677], [0.258, 8.421, 12.134], [3.342, 9.886, 9.806], [4.748, 1.922, 10.795], [9.66, 3.036, 7.808], [7.258, 5.464, 10.083], [9.029, 7.041, 8.559], [10.364, 6.546, 6.028], [6.956, 3.012, 5.822], [6.589, 1.735, 8.482], [8.534, 3.008, 5.426], [9.867, 3.431, 6.233], [10.123, 3.019, 12.278], [6.923, 8.115, 11.646], [7.341, 9.453, 5.56], [6.036, 7.365, 24.741], [8.428, 9.114, 22.734], [3.228, 0.364, 24.689], [7.191, 0.43, 18.221], [5.706, 2.115, 22.93], [9.845, 0.361, 23.219], [6.035, 0.365, 24.741], [3.178, 9.116, 22.732], [3.808, 5.795, 20.35], [8.226, 5.179, 18.9], [7.688, 3.785, 16.003], [1.29, 3.037, 17.235], [0.606, 6.25, 19.485], [7.179, 9.114, 24.319], [5.494, 5.294, 14.377], [8.582, 2.301, 20.632], [4.594, 7.365, 23.214], [5.72, 5.657, 20.064], [3.113, 9.148, 20.513], [5.75, 1.831, 18.448], [0.152, 4.542, 18.12], [5.706, 5.614, 22.929], [3.178, 2.116, 22.732], [0.786, 0.362, 24.745], [3.178, 5.618, 22.732], [2.254, 7.358, 20.26], [8.476, 3.866, 24.693], [7.569, 5.696, 20.638], [1.931, 5.612, 24.319], [6.035, 3.866, 24.743], [0.456, 9.113, 22.931], [3.763, 5.749, 18.284], [7.18, 5.614, 24.32], [1.931, 2.112, 24.319], [7.455, 7.658, 20.667], [7.18, 2.114, 24.32], [0.786, 3.863, 24.747], [3.226, 3.865, 24.688], [9.965, 3.62, 21.122], [3.028, 9.854, 18.632], [8.427, 2.116, 22.735], [5.329, 2.174, 20.413], [4.218, 3.784, 21.147], [3.227, 7.365, 24.69], [9.843, 7.362, 23.22], [4.594, 3.866, 23.215], [0.858, 1.899, 18.896], [4.678, 0.216, 21.102], [6.059, 9.441, 18.819], [0.4, 0.09, 19.538], [0.455, 5.613, 22.933], [2.659, 1.698, 16.638], [9.886, 6.715, 20.902], [9.714, 0.573, 21.007], [0.455, 2.113, 22.934], [8.802, 3.876, 17.612], [7.059, 3.919, 13.366], [7.132, 0.68, 20.386], [0.787, 7.362, 24.744], [1.932, 9.111, 24.318], [9.843, 3.862, 23.22], [8.518, 2.128, 18.585], [8.476, 7.365, 24.694], [8.477, 0.363, 24.692], [1.772, 0.092, 20.902], [6.384, 9.197, 20.754], [4.595, 0.366, 23.216], [3.932, 0.889, 17.818], [5.706, 9.116, 22.929], [6.949, 3.42, 20.796], [8.427, 5.617, 22.734], [4.656, 7.807, 21.058], [9.105, 9.851, 18.349], [8.538, 2.472, 14.729], [2.698, 5.666, 17.56], [9.592, 8.596, 18.277], [1.927, 2.772, 20.808], [0.362, 6.176, 14.806], [1.165, 6.981, 14.616], [3.777, 2.298, 13.962], [7.801, 0.732, 16.153], [2.975, 3.128, 13.911], [5.652, 0.303, 16.405], [10.183, 2.706, 16.157], [2.572, 4.599, 16.815], [1.932, 4.814, 20.11], [2.163, 3.957, 13.85], [6.573, 0.766, 15.62], [6.289, 4.597, 13.93], [3.496, 2.062, 19.394], [10.033, 5.373, 14.961], [9.088, 7.648, 17.732], [0.262, 8.54, 18.907], [6.457, 1.267, 14.494], [1.798, 6.547, 17.596]]}, "structure_after_r2SCAN": {"cell_angstrom": [10.5, 10.5, 30.0], "elements": "Si Si O O Si O Si O O O O O Si O O O Si O O O O Si O O Si O O O O O Si O O O O O O Si O O Si O O O Si O O O O O O Si O Si O O O Si O Si Si O Si Si Si Si Si O Si O Si O O O O Hf O Hf O O Hf O O Hf Hf Hf O Hf Hf O Hf O O O O O O O O Hf Hf O O O Hf Hf O Hf O O O O O Hf O O Hf Hf O O O Hf O O O O O Hf O O O Hf Hf O O O O Hf Hf Hf O O O O O Dy C C Dy C O O O C O O O O O C C O O O O O O", "tags": "11101100101010010100111100111001100011101110011100100000011110100000011022212222111112112111122221212221221222112112221111211121112221221121212111111111111111111111111", "positions_angstrom": [[9.706, 7.307, 11.658], [9.85, 4.362, 11.333], [9.512, 7.494, 10.04], [8.092, 8.083, 7.72], [0.188, 2.76, 9.03], [8.308, 7.662, 12.432], [3.524, 4.917, 7.746], [3.116, 3.634, 6.801], [1.789, 9.542, 10.194], [4.098, 6.416, 5.254], [4.144, 3.312, 11.362], [0.769, 2.7, 5.825], [1.473, 9.386, 11.788], [2.774, 8.664, 6.224], [2.64, 6.227, 7.387], [7.669, 1.375, 9.653], [5.498, 5.743, 5.886], [0.18, 4.109, 9.946], [1.29, 6.825, 5.298], [4.812, 10.078, 5.818], [4.209, 8.543, 10.222], [4.312, 4.774, 10.615], [10.262, 5.796, 11.983], [3.692, 0.67, 10.716], [6.309, 0.128, 6.012], [5.06, 5.32, 7.392], [5.51, 8.037, 12.44], [3.945, 6.147, 11.444], [3.35, 4.673, 9.318], [6.863, 2.955, 7.455], [2.055, 2.389, 6.781], [5.202, 2.088, 9.237], [2.822, 8.607, 12.376], [10.346, 6.828, 7.639], [1.585, 2.335, 8.339], [8.13, 5.674, 8.733], [0.87, 0.397, 12.239], [7.387, 0.677, 11.106], [6.056, 1.425, 11.65], [6.619, 6.899, 5.83], [10.244, 1.437, 11.64], [10.362, 1.527, 10.035], [6.846, 6.966, 10.51], [3.594, 10.123, 8.253], [2.75, 7.057, 5.993], [8.252, 4.556, 11.04], [5.85, 4.709, 10.092], [7.149, 9.582, 11.013], [6.418, 1.572, 5.253], [9.166, 7.465, 5.398], [8.729, 0.9, 12.049], [3.431, 10.082, 6.646], [10.021, 4.987, 5.888], [7.791, 7.989, 6.113], [2.642, 0.963, 6.283], [6.151, 4.342, 5.279], [6.517, 0.387, 7.597], [4.085, 7.79, 11.674], [0.271, 8.393, 12.134], [3.342, 9.86, 9.807], [4.751, 1.896, 10.796], [9.66, 3.036, 7.808], [7.265, 5.456, 10.093], [9.029, 7.041, 8.559], [10.364, 6.546, 6.028], [6.956, 3.012, 5.822], [6.589, 1.735, 8.482], [8.534, 3.008, 5.426], [9.867, 3.431, 6.233], [10.189, 2.993, 12.205], [6.937, 8.105, 11.656], [7.341, 9.453, 5.56], [6.254, 6.278, 24.628], [8.647, 8.027, 22.621], [3.447, -0.723, 24.576], [7.373, -0.621, 18.152], [5.925, 1.028, 22.817], [10.064, -0.726, 23.106], [6.254, -0.722, 24.628], [3.397, 8.028, 22.619], [4.016, 4.711, 20.257], [8.552, 4.338, 18.807], [7.702, 2.77, 16.01], [1.385, 1.932, 17.118], [0.788, 5.149, 19.468], [7.398, 8.027, 24.206], [5.568, 4.248, 14.528], [8.845, 1.175, 20.519], [4.812, 6.277, 23.102], [5.926, 4.562, 19.934], [3.308, 8.078, 20.468], [5.882, 0.716, 18.316], [0.344, 3.389, 18.088], [5.925, 4.527, 22.816], [3.396, 1.028, 22.619], [1.005, -0.726, 24.632], [3.396, 4.53, 22.619], [2.424, 6.311, 20.154], [8.695, 2.778, 24.58], [7.753, 4.606, 20.553], [2.15, 4.524, 24.206], [6.254, 2.778, 24.63], [0.675, 8.026, 22.818], [3.931, 4.657, 18.2], [7.399, 4.526, 24.207], [2.15, 1.025, 24.206], [7.637, 6.566, 20.574], [7.399, 1.026, 24.207], [1.004, 2.775, 24.634], [3.445, 2.777, 24.574], [10.193, 2.538, 20.99], [2.937, 8.838, 18.576], [8.646, 1.028, 22.622], [5.531, 1.114, 20.296], [4.444, 2.701, 21.026], [3.446, 6.278, 24.578], [10.062, 6.275, 23.107], [4.813, 2.778, 23.102], [1.016, 0.752, 18.773], [4.885, -0.88, 20.974], [6.207, 8.395, 18.707], [0.709, -1.094, 19.398], [0.674, 4.525, 22.82], [2.803, 0.616, 16.52], [10.138, 5.72, 20.89], [9.967, -0.53, 20.858], [0.674, 1.026, 22.821], [8.942, 2.927, 17.549], [7.356, 3.257, 13.418], [7.349, -0.403, 20.266], [1.006, 6.275, 24.631], [2.151, 8.024, 24.205], [10.062, 2.775, 23.107], [8.626, 1.175, 18.467], [8.695, 6.278, 24.581], [8.696, -0.724, 24.579], [1.976, -0.986, 20.881], [6.584, 8.107, 20.657], [4.814, -0.721, 23.103], [4.026, -0.208, 17.739], [5.924, 8.028, 22.816], [7.189, 2.325, 20.645], [8.646, 4.529, 22.621], [4.864, 6.72, 20.939], [9.338, 8.942, 18.179], [8.516, 1.448, 14.742], [2.855, 4.53, 17.499], [9.694, 7.652, 17.953], [2.084, 1.654, 20.719], [0.184, 5.687, 15.23], [0.851, 6.614, 15.013], [3.853, 1.323, 13.669], [7.759, -0.303, 16.047], [2.934, 1.988, 13.916], [5.587, -0.757, 16.149], [10.239, 1.706, 16.038], [2.742, 3.451, 16.778], [2.137, 3.733, 20.072], [2.0, 2.655, 14.115], [6.556, -0.303, 15.457], [6.478, 3.738, 14.038], [3.664, 0.976, 19.305], [9.993, 4.755, 15.369], [9.141, 6.917, 17.169], [0.27, 7.369, 18.676], [6.523, 0.191, 14.302], [1.94, 5.399, 17.53]]}, "notes_on_the_results": {"known_limit": "Where our DFT code holds a lanthanide's 4f shell in the core, it uses pslibrary's PAW files with an added f projector. That projector was set by agreement with VASP, so a repeat in VASP isn't wholly independent. "}, "run_times": ["melt and quench of 2 cells with the learned potential PET-MAD, 64 runs (167 atoms): 2,157 to 5,094 s each on 4 vCPUs (AMD EPYC, Intel Xeon).", "r²SCAN relaxation in our DFT code, 122 runs (167 atoms): 182 to 1,385 s each on 16 vCPUs (AMD EPYC, Intel Xeon).", "HSE06 single point in our DFT code, 4 runs (167 atoms): 470 to 719 s each on 16 vCPUs (AMD EPYC).", "r²SCAN relaxation in our DFT code (167 atoms): 643 s on 16 vCPUs (AMD EPYC)."]}